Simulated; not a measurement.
{"formula": "SnO2", "space_group": "P4_2/mnm", "property": "shifts of the vibrations at Γ with pressure", "method": {"name": "harmonic modes at Γ, from force constants by perturbation theory in r²SCAN, in cells with 2% less and more volume, with the shape and atoms relaxed", "program": "The DFT code, with our own scripts for the modes and their slopes", "known_error": "In our tests on 14 insulators without moments, half of 62 measured slopes, all under 10 cm⁻¹ per GPa, were met within 0.4, and nine in ten within 1.1."}, "notes": ["A Grüneisen parameter is −d ln ν/d ln V, and a slope is that times the frequency over the bulk modulus, both at zero pressure and 0 K.", "In our tests, two codes' Grüneisen parameters differed by up to 0.15 for lines above 170 cm⁻¹, and mostly by up to 0.4 for those from 90 to 150, and none under 90 was compared. For a line near 90 cm⁻¹ that pressure softens fast, they were −5.9 and −4.4.", "Polar modes are taken at their transverse frequencies.", "The values leave out spin–orbit coupling.", "The remaining notes are on the crystal's structure and ground state.", "The gap of an oxide of Zn, Cd, In or tetravalent Sn in r²SCAN is often half the real one."], "values": {"highest_mode_slope_cm-1_per_GPa": 6.1, "highest_mode_gruneisen_parameter": 1.63, "least_gruneisen_parameter_of_modes_from_50_cm-1": -6.2, "modes": [{"frequency_cm-1": 120, "symmetry": "B1g", "allowed_in": "Raman", "gruneisen_parameter": -6.2, "slope_cm-1_per_GPa": -3.6, "kinetic_energy_and_motion": "O 100%"}, {"frequency_cm-1": 151, "symmetry": "B1u", "allowed_in": "neither Raman nor infrared", "gruneisen_parameter": 0.3, "slope_cm-1_per_GPa": 0.3, "kinetic_energy_and_motion": "Sn 92%"}, {"frequency_cm-1": 241, "symmetry": "Eu", "allowed_in": "infrared", "gruneisen_parameter": -0.41, "slope_cm-1_per_GPa": -0.5, "kinetic_energy_and_motion": "O 74%, Sn 26%"}, {"frequency_cm-1": 284, "symmetry": "Eu", "allowed_in": "infrared", "gruneisen_parameter": 1.65, "slope_cm-1_per_GPa": 2.3, "kinetic_energy_and_motion": "Sn 88%"}, {"frequency_cm-1": 372, "symmetry": "A2g", "allowed_in": "neither Raman nor infrared", "gruneisen_parameter": 0.54, "slope_cm-1_per_GPa": 1.0, "kinetic_energy_and_motion": "O 100%"}, {"frequency_cm-1": 460, "symmetry": "A2u", "allowed_in": "infrared", "gruneisen_parameter": 1.44, "slope_cm-1_per_GPa": 3.3, "kinetic_energy_and_motion": "O 79%, Sn 21%; stretches Sn–O"}, {"frequency_cm-1": 466, "symmetry": "Eg", "allowed_in": "Raman", "gruneisen_parameter": 1.47, "slope_cm-1_per_GPa": 3.4, "kinetic_energy_and_motion": "O 100%; stretches Sn–O"}, {"frequency_cm-1": 563, "symmetry": "B1u", "allowed_in": "neither Raman nor infrared", "gruneisen_parameter": 1.43, "slope_cm-1_per_GPa": 3.9, "kinetic_energy_and_motion": "O 92%; stretches Sn–O"}, {"frequency_cm-1": 598, "symmetry": "Eu", "allowed_in": "infrared", "gruneisen_parameter": 2.19, "slope_cm-1_per_GPa": 6.4, "kinetic_energy_and_motion": "O 93%; stretches Sn–O"}, {"frequency_cm-1": 625, "symmetry": "A1g", "allowed_in": "Raman", "gruneisen_parameter": 1.8, "slope_cm-1_per_GPa": 5.5, "kinetic_energy_and_motion": "O 100%; stretches Sn–O"}, {"frequency_cm-1": 764, "symmetry": "B2g", "allowed_in": "Raman", "gruneisen_parameter": 1.63, "slope_cm-1_per_GPa": 6.1, "kinetic_energy_and_motion": "O 100%; stretches Sn–O"}], "bulk_modulus_GPa": 203, "percent_change_of_axes_for_1_percent_of_volume": {"a": 0.41, "c": 0.18}}, "measured": ["The measured highest zone-centre phonon that isn't an LO mode is 781 cm⁻¹ (quoted by Casali et al., Journal of Physics: Condensed Matter, 2013).", "A measured frequency includes anharmonicity, which a harmonic one leaves out, and a mode that the measurement doesn't see can lie higher.", "Measured: bulk modulus 203 GPa (polycrystal, 293 K, adiabatic).", "Measured: bulk modulus 218 GPa (rutile, K' assumed 7).", "Measured: bulk modulus 200 GPa (cassiterite, isothermal)."], "structure": {"cell": {"a": 4.76, "c": 3.201}, "sites": [["Sn", "2a", 0, 0, 0], ["O", "4f", 0.3059, 0.3059, 0]], "relaxed_in": "r²SCAN", "starting_structure": "a measured one from the Crystallography Open Database"}, "ground_state": {"method": "r²SCAN", "program": "dft", "energy_above_hull_meV_per_atom": 0, "magnetic_order": "none"}, "notes_on_the_results": {"notes": ["A separate calculation of its harmonic spectrum, by frozen waves, found no imaginary mode at its own wavevectors."]}, "run_times": {"this_property": ["r²SCAN relaxation in a fixed cell, 5 runs (6 atoms, 504 k-points): from 6 s (1 step) to 17 s (3 steps) on 4 vCPUs, summing to 52 s.", "r²SCAN DFPT Γ-point phonons with their ground state, 3 runs (6 atoms, 192 k-points): 24 to 46 s each on 4 vCPUs, summing to 95 s.", "Together these used 9.8 vCPU-minutes."]}}